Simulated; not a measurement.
{"formula": "MgZr2Au", "space_group": "P4mm", "property": "electric field gradients and quadrupole couplings", "method": {"name": "r²SCAN", "program": "dft", "known_error": "These runs use's own PAW data, which differ from the ground state's."}, "notes": ["The gradients are for atoms at rest. Vzz is the tensor's principal value of largest size. A coupling is the size of eQVzz/h, for the isotope's tabulated quadrupole moment Q (Stone, IAEA, INDC(NDS)-0833, 2021). A site's number counts its element's sites in the structure's order.", "Spin–orbit coupling is left out, which can move the gradients at and beside Au. In our tests it moved some heavy elements' by next to nothing, and Bi's in Bi₂Se₃ by over half."], "caution": "Some of these results are doubtful; see the notes after them.", "values": {"sites": {"Mg": {"Vzz_1e21_V_per_m2": -0.34, "asymmetry": 0.0, "isotope": "25Mg", "quadrupole_coupling_size_MHz": 1.62, "highest_NQR_line_MHz": 0.487}, "Zr1": {"Vzz_1e21_V_per_m2": -1.45, "asymmetry": 0.0, "isotope": "91Zr", "quadrupole_coupling_size_MHz": 6.17, "highest_NQR_line_MHz": 1.85}, "Zr2": {"Vzz_1e21_V_per_m2": 0.82, "asymmetry": 0.0, "isotope": "91Zr", "quadrupole_coupling_size_MHz": 3.51, "highest_NQR_line_MHz": 1.05}, "Au": {"Vzz_1e21_V_per_m2": -7.37, "asymmetry": 0.0, "Vzz_axis": "along c", "isotope": "197Au", "quadrupole_coupling_size_MHz": 97.5, "highest_NQR_line_MHz": 48.7}}}, "structure": {"cell": {"a": 3.226, "c": 8.117}, "sites": [["Mg", "1a", 0, 0, 0], ["Zr", "1a", 0, 0, 0.4377], ["Zr", "1b", 0.5, 0.5, 0.7034], ["Au", "1b", 0.5, 0.5, 0.203]], "relaxed_in": "r²SCAN", "starting_structure": "a calculated one from the Alexandria database"}, "ground_state": {"method": "r²SCAN", "program": "dft", "energy_above_hull_meV_per_atom": 56, "magnetic_order": "none"}, "notes_on_the_results": {"notes": ["By Löwdin's projections in the DFT code, Au's d orbitals hold 9.70 electrons, and dxy + dx²−y² − (dxz + dyz)/2 − dz² is 0.00, with z along the axis of Vzz. These counts move charge from anions to cations, so they compare only between sites with like neighbours, and to about 0.03 electron. A positive imbalance makes Vzz more positive, but uneven p orbitals, which aren't counted, often outweigh it.", "The gradient at Au is less sure than the known error says. Those of linear gold(I) were 11 to 38% too small, and those of square-planar gold(III) up to 1.9 mm/s off, most of all where the measured one is near zero.", "At Mg, Zr1 and Zr2, a coarser mesh of k-points may change the gradient by up to a quarter, or by 0.04 × 10²¹ V/m² where it is small."]}, "run_times": {"this_property": ["r²SCAN single point with electric field gradients (4 atoms, 12,168 k-points): 80 s on 4 vCPUs (Intel Xeon).", "r²SCAN single point with electric field gradients on a coarser k-mesh as a check (4 atoms, 4,536 k-points): 93 s on 4 vCPUs (Intel Xeon).", "r²SCAN single point (4 atoms, 2,560 k-points): 23 s on 4 vCPUs (AMD EPYC).", "Together these used 13 vCPU-minutes."]}}